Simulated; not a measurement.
{"film": "amorphous In–Ga oxide (In:Ga = 1:2)", "defect": "none", "method": "Plane-wave PAW DFT in VASP 6.6.1, with the potentials In_d, Ga_d_GW, Zn, O and H, at 450 eV, in a periodic amorphous cell of about 72 metal atoms, made self-consistent at the one k-point (¼, ¼, ¼). Each run begins with a rough one in PBEsol, which in a charged cell gives a BRMIX warning, as it starts from neutral atoms. Every run is a single point at a structure that r²SCAN relaxed in our DFT code, in a cell that a learned potential had quenched. r²SCAN and LAK are meta-GGAs, and HSE06 is a screened hybrid. A quadrupole coupling, as NMR sees it, is C_Q = eQV_zz/h, where V_zz is the largest principal value in size of the electric field gradient at the nucleus, with the atoms at rest and no spin. η is that tensor's asymmetry, from 0 to 1, and near 1 the sign of C_Q means little. Q is 2.85783 for ²H, −25.58 for ¹⁷O, 772 for ¹¹⁵In, 107 for ⁷¹Ga and 122 for ⁶⁷Zn, in mb (Pyykkö, Mol. Phys. 116, 1328, 2018), the last good to 8%. The cores are frozen, so their polarisation is left out. Semicore r²SCAN frees the s and p shells under the metals' d shells, with their _sv_GW potentials at 520 eV. In, Ga and Zn count as bonded to O within 2.65, 2.35 and 2.5 Å, and to H within 2.45, 2.2 and 2.25, and H to O within 1.3.", "film's_making": "The film is modelled by 8 cubic, periodic and stoichiometric cells of 180 atoms, with no surface and no hydrogen of their own. A learned potential cooled each from a melt, at 10 K/ps from 1,900 to 700 K, at no pressure. r²SCAN relaxed the cells to zero pressure, though a cube keeps a shear stress of about 1 GPa, and aged them: it put a vacancy (neutral, and +2) or a proton at each O, or a hydride beside each metal atom, relaxed, undid that and relaxed again, and kept any form that was over 0.04 eV lower with no O–O or metal–metal bond. A wider search can still find lower ones. A sputtered or ALD film isn't made so, and its structure may differ.", "known_errors": "Against PySCF's r²SCAN with all electrons in 11 small molecules, the gradients at In, Ga and Zn were on average 10 to 12% too small with the usual potentials, and 2 to 4% with semicore ones, which free the next s and p shells. With either they were about 4% too small at O, and 3% too large at H. In four cells of amorphous InGaZnO₄, semicore potentials raised In's by 10%, Ga's by 9% and Zn's by 4%. No value here is corrected for that. In five defects' cells with the usual potentials, a cutoff of 600 eV or four k-points moved an element's in r²SCAN by under 1% on average. No larger cell was tried, and no second code has repeated a film.", "lab_check": "Against seven measured couplings of Zn, Ga and O in crystalline oxides and hydroxides, r²SCAN's median miss was 20%, which misses our bar of 15%, LAK's 20% and HSE06's 18%. r²SCAN's were 20 to 26% too small at three Ga, 43% at the one Zn, and up to 17% too large at three O. With semicore potentials, which we tried afterwards, its median miss was 18%. We found none at In or H, or in a film.", "series": "Quadrupole couplings: perfect cells of amorphous In–Ga oxide (In:Ga = 1:2)", "cell": {"name": "cell 4", "atoms": "In24 Ga48 O108", "side_Å": 13.1, "film's_density_g/cm³": 5.82}, "¹¹⁵In": {"columns": "the atom (and its neighbours), its shortest and longest bonds in Å, C_Q in MHz in r²SCAN, LAK, HSE06 and semicore r²SCAN, and η in r²SCAN", "rows": ["0 (6 O) 2.07 2.53 -166 -164 -174 -182 0.87", "1 (6 O) 2.12 2.25 109 107 115 124 0.58", "2 (4 O) 2.04 2.16 -209 -207 -222 -233 0.36", "3 (5 O) 2.08 2.22 301 299 314 330 0.58", "4 (5 O) 2.01 2.26 -282 -278 -301 -312 0.76", "5 (5 O) 2.06 2.60 -187 -186 -201 -220 0.26", "6 (5 O) 2.05 2.22 -195 -194 -206 -201 0.57", "7 (5 O) 2.05 2.19 168 166 175 180 0.33", "8 (5 O) 2.07 2.23 -206 -203 -219 -236 0.79", "9 (6 O) 2.14 2.36 97 96 102 111 0.96", "10 (6 O) 2.09 2.37 -301 -298 -318 -321 0.45", "11 (6 O) 2.09 2.39 226 222 237 243 0.54", "12 (6 O) 2.10 2.33 -154 -153 -162 -164 0.37", "13 (5 O) 2.07 2.39 132 130 138 135 0.94", "14 (6 O) 2.06 2.43 315 312 329 335 0.39", "15 (6 O) 2.12 2.35 -200 -197 -210 -238 0.71", "16 (6 O) 2.03 2.30 217 214 226 239 0.68", "17 (5 O) 2.10 2.18 242 240 256 277 0.78", "18 (5 O) 2.09 2.29 -252 -251 -267 -277 0.41", "19 (6 O) 2.08 2.48 204 201 217 203 0.89", "20 (6 O) 2.09 2.58 296 294 311 320 0.33", "21 (6 O) 2.15 2.28 -109 -107 -114 -116 0.82", "22 (5 O) 2.05 2.25 -156 -154 -165 -170 0.48", "23 (6 O) 2.05 2.38 -205 -205 -216 -211 0.56"], "mean_size_of_C_Q_MHz": {"all": {"r²SCAN": 205, "LAK": 203, "HSE06": 217, "semicore r²SCAN": 224}, "the 10 with 5 O": {"r²SCAN": 212, "LAK": 210, "HSE06": 224, "semicore r²SCAN": 234}, "the 13 with 6 O": {"r²SCAN": 200, "LAK": 198, "HSE06": 210, "semicore r²SCAN": 216}}}, "⁷¹Ga": {"columns": "the atom (and its neighbours), its shortest and longest bonds in Å, C_Q in MHz in r²SCAN, LAK, HSE06 and semicore r²SCAN, and η in r²SCAN", "rows": ["24 (5 O) 1.84 2.10 16.9 17.1 17.5 17.8 0.64", "25 (4 O) 1.84 1.91 19.0 19.1 19.6 21.0 0.65", "26 (5 O) 1.90 2.18 -10.9 -11.0 -11.2 -11.6 0.55", "27 (4 O) 1.82 1.88 8.2 8.0 8.5 8.5 0.75", "28 (5 O) 1.83 2.00 -13.9 -14.0 -14.4 -14.8 0.62", "29 (5 O) 1.84 2.18 -18.3 -18.5 -18.9 -19.3 0.45", "30 (4 O) 1.81 1.91 -18.0 -18.0 -19.0 -20.1 0.59", "31 (5 O) 1.87 2.09 9.8 10.0 10.2 10.3 0.76", "32 (4 O) 1.82 1.99 -28.1 -28.5 -29.2 -30.8 0.53", "33 (5 O) 1.84 2.20 17.6 18.0 18.2 19.0 0.84", "34 (4 O) 1.82 1.87 -19.0 -19.1 -19.9 -21.2 0.88", "35 (4 O) 1.79 1.91 15.2 15.4 15.8 16.7 0.45", "36 (4 O) 1.78 1.93 20.5 20.5 21.4 21.9 0.75", "37 (4 O) 1.83 1.88 11.9 11.8 12.4 12.8 0.95", "38 (4 O) 1.83 1.92 -17.7 -17.7 -18.6 -19.1 0.25", "39 (5 O) 1.82 2.12 15.2 15.3 15.6 16.0 0.02", "40 (4 O) 1.80 1.89 19.0 18.9 19.5 20.9 0.93", "41 (5 O) 1.85 2.08 -11.4 -11.5 -11.9 -12.6 0.60", "42 (4 O) 1.79 1.87 -18.9 -18.9 -19.7 -20.8 0.69", "43 (5 O) 1.88 1.94 9.2 9.1 9.3 9.4 0.14", "44 (4 O) 1.84 1.90 -20.0 -20.0 -20.8 -21.4 0.81", "45 (5 O) 1.86 2.12 -24.1 -24.2 -25.0 -26.1 0.35", "46 (4 O) 1.84 1.90 17.3 17.3 17.8 18.9 0.28", "47 (5 O) 1.91 2.03 -13.6 -13.8 -14.0 -14.9 0.46", "48 (6 O) 1.96 2.33 12.0 12.2 12.2 13.0 0.65", "49 (4 O) 1.81 1.89 -12.2 -12.2 -12.7 -13.2 0.38", "50 (4 O) 1.81 1.87 18.6 18.8 19.2 20.2 0.29", "51 (4 O) 1.84 1.89 22.8 22.8 23.6 25.1 0.73", "52 (4 O) 1.82 1.89 -13.2 -13.1 -13.7 -14.5 0.48", "53 (5 O) 1.90 2.18 -11.1 -11.3 -11.6 -12.2 0.57", "54 (5 O) 1.84 2.07 -19.4 -19.4 -20.2 -21.1 0.47", "55 (4 O) 1.79 1.92 -24.2 -24.2 -25.2 -25.8 0.54", "56 (5 O) 1.83 1.99 -18.0 -18.2 -18.8 -19.5 0.61", "57 (4 O) 1.80 1.93 -23.3 -23.4 -24.3 -25.1 0.89", "58 (5 O) 1.88 2.00 -10.6 -10.6 -11.0 -11.4 0.91", "59 (4 O) 1.83 1.87 11.7 11.9 12.2 12.8 0.92", "60 (4 O) 1.76 1.95 23.2 23.3 24.0 24.7 0.39", "61 (5 O) 1.86 2.07 -26.5 -26.7 -27.5 -28.6 0.90", "62 (6 O) 1.95 2.05 10.0 10.1 10.4 10.7 0.35", "63 (4 O) 1.80 1.92 -30.9 -31.2 -32.2 -33.5 0.88", "64 (4 O) 1.84 1.89 -8.1 -8.1 -8.4 -9.1 0.85", "65 (6 O) 1.91 2.17 -6.3 -6.2 -6.3 -6.6 0.81", "66 (4 O) 1.83 1.89 -18.7 -18.7 -19.5 -20.5 0.84", "67 (4 O) 1.77 1.94 22.5 22.4 23.4 24.3 0.89", "68 (5 O) 1.84 2.22 -17.5 -17.7 -18.0 -19.2 0.12", "69 (4 O) 1.81 1.91 18.7 18.9 19.5 19.9 0.78", "70 (5 O) 1.90 2.01 18.8 18.9 19.4 19.5 0.64", "71 (5 O) 1.86 2.09 14.6 14.6 15.2 15.9 0.74"], "mean_size_of_C_Q_MHz": {"all": {"r²SCAN": 16.8, "LAK": 16.9, "HSE06": 17.4, "semicore r²SCAN": 18.2}, "the 26 with 4 O": {"r²SCAN": 18.5, "LAK": 18.5, "HSE06": 19.2, "semicore r²SCAN": 20.1}, "the 19 with 5 O": {"r²SCAN": 15.6, "LAK": 15.8, "HSE06": 16.2, "semicore r²SCAN": 16.8}, "the 3 with 6 O": {"r²SCAN": 9.4, "LAK": 9.5, "HSE06": 9.7, "semicore r²SCAN": 10.1}}}, "¹⁷O": {"columns": "the atom (and its neighbours), its shortest and longest bonds in Å, C_Q in MHz in r²SCAN, LAK, HSE06 and semicore r²SCAN, and η in r²SCAN", "rows": ["72 (InGa2) 1.86 2.08 4.16 3.95 4.32 4.16 0.23", "73 (Ga3) 1.84 1.88 5.73 5.37 5.91 5.75 0.20", "74 (In3Ga) 1.86 2.39 2.99 2.89 3.05 2.98 0.74", "75 (In3) 2.04 2.16 5.00 4.57 5.28 4.99 0.77", "76 (InGa2) 1.83 2.07 5.43 5.16 5.60 5.43 0.34", "77 (Ga3) 1.82 1.99 5.37 4.96 5.60 5.38 0.52", "78 (In2Ga2) 1.88 2.27 1.75 1.76 1.72 1.74 0.26", "79 (In3Ga) 1.89 2.36 -2.94 2.79 -3.09 2.92 0.99", "80 (InGa2) 1.83 2.22 4.04 3.71 4.27 4.05 0.64", "81 (InGa3) 1.86 2.27 3.14 3.00 3.19 3.14 0.85", "82 (InGa2) 1.85 2.11 5.38 5.07 5.56 5.39 0.16", "83 (In2Ga) 1.82 2.12 4.99 4.66 5.23 5.00 0.09", "84 (InGa2) 1.83 2.03 5.31 4.92 5.52 5.31 0.28", "85 (InGa2) 1.84 2.17 6.01 5.74 6.13 6.02 0.32", "86 (Ga3) 1.85 2.33 4.08 3.90 4.21 4.09 0.50", "87 (InGa2) 1.90 2.09 5.17 4.74 5.43 5.19 0.41", "88 (Ga3) 1.85 1.92 6.55 6.27 6.69 6.57 0.16", "89 (In2Ga2) 1.93 2.25 -3.50 -3.38 -3.59 -3.50 0.38", "90 (InGa2) 1.86 2.13 -3.57 -3.41 -3.70 -3.57 0.90", "91 (In2Ga) 1.85 2.12 5.21 4.79 5.48 5.21 0.26", "92 (Ga3) 1.85 1.96 5.34 5.03 5.50 5.35 0.15", "93 (InGa3) 1.93 2.15 1.69 1.52 1.86 1.69 0.73", "94 (Ga3) 1.89 1.96 5.87 5.56 6.06 5.89 0.37", "95 (In2Ga2) 1.91 2.48 3.33 3.20 3.43 3.33 0.52", "96 (Ga3) 1.81 1.97 5.31 4.99 5.50 5.32 0.85", "97 (Ga3) 1.87 1.93 4.99 4.62 5.19 4.99 0.07", "98 (In2Ga) 1.95 2.15 5.46 4.99 5.75 5.46 0.29", "99 (Ga3) 1.89 1.93 6.17 5.89 6.30 6.19 0.59", "100 (In2Ga) 1.83 2.26 6.37 5.91 6.64 6.38 0.24", "101 (In2Ga2) 2.00 2.22 1.70 1.58 1.80 1.68 0.53", "102 (In3) 2.05 2.09 4.27 3.96 4.50 4.26 0.22", "103 (Ga3) 1.88 1.92 5.02 4.76 5.10 5.03 0.34", "104 (Ga3) 1.87 1.92 5.42 5.09 5.63 5.43 0.36", "105 (InGa2) 1.88 2.18 5.72 5.29 6.00 5.72 0.85", "106 (Ga3) 1.80 2.20 -4.16 -3.90 -4.35 -4.18 0.89", "107 (InGa2) 1.84 2.12 4.76 4.46 4.93 4.77 0.25", "108 (In4) 2.13 2.38 2.91 2.68 3.11 2.91 0.83", "109 (InGa2) 1.84 2.14 5.23 4.94 5.43 5.25 0.23", "110 (In2Ga2) 1.85 2.25 2.02 1.83 2.17 2.02 0.31", "111 (InGa2) 1.80 2.20 4.87 4.55 5.07 4.89 0.30", "112 (In2Ga) 1.76 2.15 4.86 4.42 5.13 4.86 0.19", "113 (In3Ga) 2.10 2.28 3.65 3.46 3.82 3.65 0.61", "114 (InGa2) 1.82 2.19 6.14 5.75 6.34 6.14 0.27", "115 (InGa3) 1.88 2.30 2.87 2.77 2.89 2.87 0.72", "116 (InGa2) 1.84 2.09 4.87 4.43 5.11 4.87 0.54", "117 (InGa2) 1.83 2.25 5.21 4.88 5.40 5.23 0.68", "118 (In2Ga) 1.83 2.12 5.80 5.31 6.06 5.80 0.28", "119 (Ga3) 1.88 1.91 6.18 5.83 6.36 6.20 0.25", "120 (Ga3) 1.87 2.04 6.06 5.77 6.23 6.07 0.44", "121 (In2Ga) 1.86 2.35 4.20 3.96 4.38 4.20 0.49", "122 (In2Ga2) 2.00 2.28 2.76 2.57 2.91 2.76 0.85", "123 (InGa2) 1.81 2.10 5.83 5.43 6.07 5.85 0.41", "124 (In4) 2.12 2.23 2.15 2.04 2.23 2.13 0.31", "125 (InGa2) 1.83 2.08 5.70 5.31 5.93 5.70 0.68", "126 (In2Ga2) 1.91 2.17 -1.64 -1.59 -1.66 -1.67 0.46", "127 (In3Ga) 1.84 2.53 -1.60 -1.44 -1.73 -1.60 0.79", "128 (Ga3) 1.86 1.95 3.90 3.75 3.99 3.90 0.75", "129 (InGa2) 1.83 2.16 5.03 4.73 5.15 5.04 0.11", "130 (Ga3) 1.85 1.91 5.39 4.97 5.61 5.41 0.53", "131 (InGa2) 1.82 2.14 5.79 5.49 5.97 5.80 0.39", "132 (In2Ga) 1.85 2.24 3.55 3.22 3.76 3.55 0.96", "133 (Ga3) 1.87 2.07 3.59 3.34 3.76 3.60 0.77", "134 (InGa2) 1.82 2.11 5.64 5.27 5.84 5.65 0.29", "135 (InGa2) 1.85 2.22 5.58 5.34 5.71 5.60 0.55", "136 (InGa2) 1.78 2.25 4.72 4.39 4.92 4.73 0.65", "137 (In2Ga2) 1.91 2.58 3.10 2.87 3.23 3.10 0.05", "138 (InGa2) 1.83 2.10 5.91 5.53 6.16 5.92 0.23", "139 (InGa2) 1.85 2.17 5.17 4.81 5.35 5.17 0.29", "140 (Ga3) 1.80 2.00 5.73 5.40 5.92 5.74 0.53", "141 (In2Ga) 1.79 2.23 5.33 4.86 5.63 5.33 0.47", "142 (Ga3) 1.80 1.98 4.63 4.30 4.85 4.64 0.89", "143 (In2Ga) 1.80 2.20 3.28 3.06 3.43 3.28 0.57", "144 (InGa) 1.81 2.07 -5.85 -5.56 -6.07 -5.85 0.89", "145 (InGa2) 1.97 2.12 5.05 4.81 5.19 5.05 0.41", "146 (InGa) 1.77 2.01 -6.23 -5.77 -6.54 -6.24 0.58", "147 (In2Ga) 1.84 2.12 5.82 5.42 6.07 5.82 0.38", "148 (In2Ga2) 1.87 2.33 -1.76 -1.66 -1.81 -1.76 0.47", "149 (InGa2) 1.84 2.12 4.81 -4.50 5.02 4.83 0.96", "150 (InGa2) 1.86 2.06 4.48 4.10 4.72 4.49 0.30", "151 (In2Ga) 1.84 2.16 6.12 5.73 6.33 6.12 0.51", "152 (Ga3) 1.85 1.96 5.69 5.35 5.88 5.71 0.14", "153 (InGa2) 1.83 2.09 4.85 4.58 5.00 4.85 0.22", "154 (InGa2) 1.82 2.15 4.89 4.55 5.13 4.91 0.36", "155 (InGa2) 1.90 2.10 5.33 5.05 5.51 5.34 0.72", "156 (In2Ga2) 1.94 2.23 -2.85 -2.71 -2.96 -2.85 0.36", "157 (Ga3) 1.79 1.93 4.57 4.20 4.79 4.58 0.93", "158 (In3Ga) 1.93 2.37 2.56 2.48 2.64 2.55 0.78", "159 (In3Ga) 1.99 2.20 -1.41 -1.28 -1.52 -1.39 0.78", "160 (In3Ga) 1.88 2.43 -2.98 -2.87 -3.07 -2.99 0.68", "161 (Ga3) 1.84 2.01 5.27 4.91 5.50 5.28 0.71", "162 (InGa2) 1.83 2.20 4.33 4.08 4.50 4.34 0.79", "163 (Ga3) 1.84 1.98 5.77 5.32 6.01 5.79 0.58", "164 (InGa2) 1.85 2.05 5.22 4.85 5.44 5.21 0.32", "165 (In2Ga) 1.80 2.16 4.30 4.00 4.53 4.30 0.36", "166 (InGa3) 1.83 2.60 2.75 2.52 2.93 2.76 0.93", "167 (Ga3) 1.86 1.89 7.08 6.71 7.25 7.10 0.34", "168 (In2Ga) 1.84 2.30 -3.95 -3.66 -4.17 -3.97 0.84", "169 (In2Ga2) 1.93 2.32 1.99 1.89 2.05 1.99 0.63", "170 (In2Ga) 1.83 2.14 6.60 6.15 6.86 6.60 0.36", "171 (Ga3) 1.87 2.09 3.66 3.48 3.77 3.66 0.72", "172 (Ga3) 1.79 2.08 4.67 4.38 4.87 4.68 0.75", "173 (Ga3) 1.86 2.07 5.47 -5.22 5.65 5.48 0.99", "174 (In2Ga2) 1.86 2.26 3.09 2.97 3.12 3.08 0.34", "175 (InGa2) 1.82 2.18 5.30 4.82 5.56 5.31 0.68", "176 (Ga3) 1.81 1.97 5.34 5.01 5.51 5.35 0.51", "177 (Ga3) 1.84 1.90 5.12 4.84 5.27 5.13 0.60", "178 (In2Ga2) 2.00 2.39 -2.10 -1.94 -2.23 -2.09 0.70", "179 (In2Ga2) 1.93 2.32 2.45 2.31 2.52 2.45 0.68"], "mean_size_of_C_Q_MHz": {"all": {"r²SCAN": 4.5, "LAK": 4.22, "HSE06": 4.68, "semicore r²SCAN": 4.51}, "the 79 with 3 metals": {"r²SCAN": 5.15, "LAK": 4.82, "HSE06": 5.35, "semicore r²SCAN": 5.16}, "the 27 with 4 metals": {"r²SCAN": 2.51, "LAK": 2.37, "HSE06": 2.61, "semicore r²SCAN": 2.51}}}, "run_times": ["r²SCAN ground state, with core levels and field gradients, in VASP (180 atoms): 738 s on 16 vCPUs (AMD EPYC).", "LAK ground state, with core levels and field gradients, in VASP (180 atoms): 792 s on 16 vCPUs (Intel Xeon).", "HSE06 ground state, with core levels and field gradients, in VASP (180 atoms): 3,803 s on 16 vCPUs (Intel Xeon).", "semicore r²SCAN ground state, with core levels and field gradients, in VASP (180 atoms): 2,583 s on 16 vCPUs (AMD EPYC)."]}